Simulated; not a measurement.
{"formula": "CsHgBr", "space_group": "Fmmm", "property": "effective masses", "method": {"name": "r²SCAN+rVV10 without spin–orbit coupling or phonons, as the bare bands' conductivity masses, averaged over each edge's carriers at 300 K", "program": "The DFT code and BoltzTraP2 26.3.1", "known_error": "In our tests against HSE06 with spin–orbit coupling, r²SCAN's mean masses were 8% off for the electrons of 12 semiconductors and 13% off for the holes of nine, which were mostly too light."}, "notes": ["A carrier's mass is the harmonic mean over directions.", "The distance to the next band is the least at one k-point, among the states within 0.1 eV of the edge.", "Spin–orbit coupling on its heavy atoms can change the masses markedly.", "Coordinates of k are in the reciprocal axes of the conventional cell."], "caution": "The crystal's structure or ground state is in some doubt; see the notes after the results.", "structure": {"cell": {"a": 7.02, "b": 7.131, "c": 20.256}, "sites": [["Cs", "8i", 0, 0, 0.1608], ["Hg", "8h", 0, 0.2786, 0], ["Br", "8i", 0, 0, 0.3377]], "relaxed_in": "r²SCAN+rVV10", "starting_structure": "a calculated one from the Alexandria database"}, "values": {"electron_mass_mₑ": 0.45, "electron_masses_by_direction_mₑ": {"along a": 0.2, "along b": 0.8, "along c": 3.2}, "electron_density_of_states_mass_mₑ": 0.72, "effective_density_of_conduction_states_at_300_K_per_cm3": 1.5e+19, "conduction_bottom_at": "zone-boundary point k = (1, 0, 0)", "distance_to_the_next_conduction_band_eV": 0.21, "hole_mass_mₑ": 0.41, "hole_masses_by_direction_mₑ": {"along a": 0.23, "along b": 0.33, "along c": 11}, "hole_density_of_states_mass_mₑ": 0.74, "effective_density_of_valence_states_at_300_K_per_cm3": 1.6e+19, "valence_top_at": "Γ", "distance_to_the_next_valence_band_eV": 1.55}, "ground_state": {"method": "r²SCAN+rVV10", "program": "dft", "energy_above_hull_meV_per_atom": 155, "magnetic_order": "none"}, "notes_on_the_results": {"notes": ["The remaining notes are on the crystal's structure and ground state.", "The crystal's relaxation began in space group C2/m with 6 atoms in the primitive cell, and ended within 0.03 Å of the higher symmetry of space group Fmmm.", "At its size, the gap in r²SCAN+rVV10 is typically 20 to 40% too narrow, by our tests, and can be under half the real one."]}, "run_times": {"this_property": ["r²SCAN+rVV10 single point with band energies (6 atoms, 48 k-points, bands at 60 k-points): 11 s on 4 vCPUs (Intel Xeon).", "r²SCAN+rVV10 single point with band energies, 5 runs (6 atoms, 48 k-points): from 6 s (bands at 215 k-points) to 20 s (bands at 320 k-points) on 16 vCPUs, summing to 66 s.", "BoltzTraP2, band interpolation and Boltzmann transport (6 atoms, 3 bands, 720 irreducible k-points): 22 s on 4 vCPUs (AMD EPYC).", "Together these used 20 vCPU-minutes."]}}